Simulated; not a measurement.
{"formula": "Na7Fe3O8", "space_group": "P-1", "property": "orbital make-up of the electronic states", "method": {"name": "r²SCAN+U (U = 2.5 eV on Fe), with Löwdin's projections of the states", "program": "our DFT code", "known_error": "In our tests on eleven compounds of Cr to Ni, VASP's U, which acts on other orbitals than our DFT code's, gave the d states 1 to 9 points more of the valence edge, in one made the lowest empty state another band's, and moved the d states' centre up by up to 0.4 eV and the anion's p down by up to 0.6 in the five where those were compared, while another choice of orbitals often changes a share by 10 to 60% of itself."}, "notes": ["Our DFT code projects the states on free atoms' orbitals, made orthogonal by Löwdin's method, and our own script averages over energy, so counts and shares are approximate.", "A shell's centre is the mean energy of the middle 80% of its filled states, over all its element's atoms, and its marks are the means around their 10% and 90% points. Its count includes its share of the bonds, so a formally empty shell has one too.", "What a shell has below the lowest energy that is counted, as in the 2s bands of N, O and F, is left out, so its count can be short.", "Energies are from the valence-band top, and states are counted down to −12 eV. A shell may have gaps between its marks, so its centre is a mean and needn't be a level. Weight in a distant band can pull a mark far out, and the centre too.", "The U lowers the filled states of the shell that it acts on and raises the empty ones, so these figures depend on its size.", "The shares of the highest filled and the lowest empty state are means over any states that are degenerate with them. Those within 0.3 eV can differ, since a flatter band nearby can outweigh that state.", "The remaining notes are on the crystal's structure and ground state.", "In our tests on oxides, the gap in r²SCAN with a U missed measured ones by 0.5 eV on average, and was about as often too wide as too narrow.", "r²SCAN+U can choose the wrong magnetic order, or give one to a crystal that really has none."], "caution": "Some of these results are doubtful; see the notes after them.", "structure": {"cell": {"a": 5.92, "b": 8.257, "c": 11.312, "alpha": 68.72, "beta": 78.6, "gamma": 70.65}, "sites": [["Na", "2i", 0.0037, 0.4377, 0.2811], ["Na", "2i", 0.0431, 0.9361, 0.7776], ["Na", "2i", 0.122, 0.6414, 0.4343], ["Na", "2i", 0.1923, 0.1367, 0.9541], ["Na", "2i", 0.2226, 0.0681, 0.4719], ["Na", "2i", 0.2304, 0.5458, 0.9508], ["Na", "2i", 0.3724, 0.2208, 0.6652], ["Fe", "2i", 0.3148, 0.7393, 0.1481], ["Fe", "2i", 0.4416, 0.154, 0.153], ["Fe", "2i", 0.4553, 0.6887, 0.6384], ["O", "2i", 0.009, 0.7517, 0.2279], ["O", "2i", 0.1427, 0.3105, 0.1153], ["O", "2i", 0.1745, 0.782, 0.5592], ["O", "2i", 0.2614, 0.3442, 0.4645], ["O", "2i", 0.2974, 0.7952, 0.9702], ["O", "2i", 0.4049, 0.9333, 0.1572], ["O", "2i", 0.4424, 0.4699, 0.7759], ["O", "2i", 0.4513, 0.8917, 0.6892]], "relaxed_in": "r²SCAN+U (U = 2.5 eV on Fe)", "starting_structure": "a measured one from the Crystallography Open Database"}, "values": {"filled_shells": {"Fe 3d": {"electrons_per_atom": 5.8, "centre_eV": -4.9, "lower_mark_eV": -6.2, "upper_mark_eV": -1.2}, "O 2p": {"electrons_per_atom": 5.3, "centre_eV": -2.09, "lower_mark_eV": -4.6, "upper_mark_eV": -0.6}}, "shares_within_0.3_eV_of_the_valence_band_top_percent": {"O 2p": 77, "Fe 3d": 19, "the rest": 4}, "shares_within_0.3_eV_of_the_conduction_band_bottom_percent": {"Fe 3d": 40, "O 2p": 6, "the rest": 53}, "shares_of_the_highest_filled_state_percent": {"O 2p": 80, "Fe 3d": 17, "the rest": 3}, "shares_of_the_lowest_empty_state_percent": {"Fe 3d": 6, "O 2p": 2, "the rest": 92}}, "ground_state": {"method": "r²SCAN+U", "program": "our DFT code", "energy_above_hull_meV_per_atom": 1, "magnetic_order": "antiferromagnetic"}, "notes_on_the_results": {"notes": ["The rest of the states lies in shells that aren't named, such as most elements' outer s, or in no orbital, as between the atoms. At the conduction-band bottom it is so large that the named shells are a poor description. Most metals' empty p shells aren't projected on, so their neighbours' counts and shares take in part of that weight."]}, "run_times": {"this_property": ["Our DFT code, r²SCAN+U single point with density of states (72 atoms, 36 k-points, 252-point k-mesh for the density of states, spin-polarised): 14 min on 16 vCPUs (AMD EPYC)."]}}